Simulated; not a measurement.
{"formula": "Ca2LaSc", "space_group": "P4mm", "property": "plasma frequency and Fermi velocity", "method": {"name": "r²SCAN", "program": "The DFT code and BoltzTraP2 26.3.1", "known_error": "In our tests on 28 metals, its plasma frequencies missed the measured ones by 13% in the median and were mostly too high, most of all in the magnets Fe and FeSn, at 1.7 and 2.6 times the measured."}, "notes": ["BoltzTraP2 interpolated the bands from 355 irreducible k-points. The sums over the Fermi surface are at 300 K, without spin–orbit coupling. The plasma frequency is Drude's, unscreened. All electrons are taken to have one mean free path λ, which isn't calculated. Correlations that make electrons heavier are left out.", "These are the figures of the magnetic order that is given, and can change much with that order."], "caution": "The crystal's structure or ground state is in some doubt; see the notes after the results.", "structure": {"cell": {"a": 3.849, "c": 9.931}, "sites": [["Ca", "1a", 0, 0, 0], ["Ca", "1b", 0.5, 0.5, 0.287], ["La", "1a", 0, 0, 0.5716], ["Sc", "1b", 0.5, 0.5, 0.7745]], "relaxed_in": "r²SCAN", "starting_structure": "a calculated one from the Alexandria database"}, "values": {"plasma_frequency_eV": 1.83, "rms_fermi_velocity_1e5_m_per_s": 2.42, "resistivity_times_mean_free_path_1e-16_ohm_m2": 38.2, "spin_polarisation_of_current_percent": 4}, "ground_state": {"method": "r²SCAN", "program": "dft", "energy_above_hull_meV_per_atom": 94, "magnetic_order": "ferromagnetic", "kind_of_order_is_decided_in_this_method": false}, "notes_on_the_results": {"notes": ["The resistivity times λ is 37.8 × 10⁻¹⁶ Ω m² in the ab plane and 39.1 along c, with a harmonic mean of 38.2.", "The mean plasma frequency is 1.32 eV for the majority spin and 1.27 eV for the minority spin, which add in squares. In these sums the two spins have 0.36 and 0.44 states per eV and atom, with root-mean-square velocities of 2.61 and 2.26 × 10⁵ m/s. With one relaxation time, the current's spin polarisation is 4%, in favour of the majority spin.", "The remaining notes are on the crystal's structure and ground state.", "The magnetic order is undecided, since the lowest states are too close to rank with confidence. DFT often gives a metal weak moments that the real one lacks, so this one's may not be real."]}, "run_times": {"this_property": ["r²SCAN single point with band energies, 5 runs (4 atoms, 1,440 k-points, spin-polarised): from 22 s (bands at 355 k-points) to 51 s (bands at 320 k-points) on 16 vCPUs, summing to 2.9 min.", "BoltzTraP2, band interpolation and Boltzmann transport, 3 runs (4 atoms): from 3 s (13 bands, 60 irreducible k-points) to 5 s (12 bands, 147 irreducible k-points) on 4 vCPUs (Intel Xeon), summing to 12 s.", "Together these used 46 vCPU-minutes."]}}